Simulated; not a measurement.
{"formula": "ZrNbW14", "space_group": "Cmmm", "property": "orbital make-up of the electronic states", "method": {"name": "r²SCAN, with Löwdin's projections of the states", "program": "our DFT code", "known_error": "In our tests on 61 crystals, our DFT code and VASP agreed within 0.05 eV on a centre and 1 point on a share nine times in ten, but another choice of orbitals often changes a share by 10 to 60% of itself, and typically moves a centre by 0.1 eV, or by 0.3 for an early metal's d and 0.7 for a metal's p."}, "notes": ["Our DFT code projects the states on free atoms' orbitals, made orthogonal by Löwdin's method, and our own script averages over energy, so counts and shares are approximate.", "A shell's centre is the mean energy of the middle 80% of its filled states, over all its element's atoms, and its marks are the means around their 10% and 90% points. Its count includes its share of the bonds, so a formally empty shell has one too.", "Energies are from the Fermi level, and states are counted down to −17 eV. A shell may have gaps between its marks, so its centre is a mean and needn't be a level. Weight in a distant band can pull a mark far out, and the centre too.", "Densities of states are of both spins, and are converged to about 5%, except beside narrow peaks and in dips. Those at the Fermi level are averaged over about 0.1 eV, so beside a steep edge they take in its tail.", "The rest of the states lies in shells that aren't named, such as most elements' outer s, or in no orbital, as between the atoms. Most metals' empty p shells aren't projected on, so their neighbours' counts and shares take in part of that weight.", "These states are calculated without spin–orbit coupling, which would split W 5d."], "structure": {"cell": {"a": 6.375, "b": 9.038, "c": 9.044}, "sites": [["Zr", "2a", 0, 0, 0], ["Nb", "2b", 0.5, 0, 0], ["W", "2c", 0.5, 0, 0.5], ["W", "2d", 0, 0, 0.5], ["W", "4e", 0.25, 0.25, 0], ["W", "4f", 0.25, 0.25, 0.5], ["W", "8n", 0, 0.2501, 0.2525], ["W", "8o", 0.2516, 0, 0.2574]], "relaxed_in": "r²SCAN", "starting_structure": "a calculated one from the Alexandria database"}, "values": {"filled_shells": {"Zr 4d": {"electrons_per_atom": 3.3, "centre_eV": -2.36, "lower_mark_eV": -4.8, "upper_mark_eV": -0.7}, "Nb 4d": {"electrons_per_atom": 4.2, "centre_eV": -2.5, "lower_mark_eV": -4.8, "upper_mark_eV": -0.9}, "W 5d": {"electrons_per_atom": 4.9, "centre_eV": -2.86, "lower_mark_eV": -5.1, "upper_mark_eV": -1.1}}, "states_at_the_fermi_level_per_eV_per_atom": 0.37, "mean_states_per_eV_per_atom_in_ranges_from_the_fermi_level": {"−1.5 to 0 eV": 0.73, "−0.3 to 0 eV": 0.34, "0 to 0.3 eV": 0.4, "0 to 1.5 eV": 0.55}, "shares_at_the_fermi_level_percent": {"W 5d": 70, "Nb 4d": 5, "Zr 4d": 4, "the rest": 21}, "states_at_the_fermi_level_per_eV_per_atom_of_its_element": {"Zr 4d": 0.23, "Nb 4d": 0.27, "W 5d": 0.29}}, "ground_state": {"method": "r²SCAN", "program": "our DFT code", "energy_above_hull_meV_per_atom": 53, "magnetic_order": "none"}, "notes_on_the_results": {"notes": ["Within 1.5 eV of the Fermi level the density of states, per eV and atom and averaged over about 0.1 eV, is highest (1.33) at the lower end of that range. Within 1.5 eV of the Fermi level it is lowest (0.34) at −0.15 eV."]}, "run_times": {"this_property": ["Our DFT code, r²SCAN single point with density of states (16 atoms, 196 k-points, 1,352-point k-mesh for the density of states): 37 s on 16 vCPUs (AMD EPYC)."]}}